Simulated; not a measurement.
{"formula": "Sc4SeS5", "space_group": "C2/m", "property": "point defect", "of": {"defect": "S vacancy", "site": ["S", "4i", 0.3379, 0, 0.674]}, "method": {"name": "HSE06 supercell at one k-point, with the atoms held where r²SCAN left them after a search in PBEsol, and corrected for its size", "program": "VASP 6.6.1, with our DFT code for the band gap and the permittivities, and pydefect 0.10.1 for the correction", "known_error": "Seven anion vacancies' levels were 0.5 eV from measured ones on average."}, "notes": ["A shallow level's depth isn't the hybrid's own, since the model takes its mass and permittivity from the study in r²SCAN."], "caution": "Some of these results are doubtful; see the notes after them.", "structure": {"cell": {"a": 16.132, "b": 3.732, "c": 7.65, "beta": 105.49}, "sites": [["Sc", "4i", 0.1809, 0, 0.1175], ["Sc", "4i", 0.495, 0, 0.7297], ["Se", "2a", 0, 0, 0], ["S", "2c", 0, 0, 0.5], ["S", "4i", 0.3386, 0, 0.1343], ["S", "4i", 0.3379, 0, 0.674]], "relaxed_in": "r²SCAN", "starting_structure": "a calculated one from the Alexandria database"}, "values": {"host_band_gap_eV": 0.99, "stable_charges": [2, 1, 0], "further_charges_may_be_stable": true, "transition_levels": [{"charges": "+2/+1", "above_valence_band_eV": 0.92, "below_conduction_band_eV": 0.07, "kind": "shallow donor"}, {"charges": "+1/0", "above_valence_band_eV": 0.97, "below_conduction_band_eV": 0.02, "kind": "shallow donor"}]}, "ground_state": {"method": "r²SCAN", "program": "our DFT code", "energy_above_hull_meV_per_atom": 95, "magnetic_order": "none"}, "notes_on_the_results": {"notes": ["Charges from +2 to 0 were calculated, in a supercell of 50 atoms whose images lie 9.8 Å apart. There, at one mean-value k-point, away from Γ, VASP relaxed seven defect structures with PBEsol, and then, with r²SCAN, the best at each charge that the defect held. A relaxation stops, often at its first step in the second functional, once it is predicted to gain under 4 meV more in the first or 8 meV in the second, and that gain is counted. One that runs out of steps may have up to 50 meV left. The size correction (after Kumagai and Oba) uses a static permittivity of 14 to 21 by axis, from our DFT code's perturbation theory with r²SCAN. That functional gives this crystal a direct gap of only 0.44 eV, so the permittivity is a rough one, from a coarse k-mesh that avoids the points of high symmetry. Of three sites it is on the one that is lowest at a charge of +2, by 0.49 and 2.21 eV in PBEsol. Its other charges were started only there, and on another site its levels may differ.", "VASP then ran HSE06 on two of the defect's structures and on the perfect cell, with the atoms held. Those are the states that were stable in r²SCAN or might become so, and the hybrid hasn't tested any other charge. The valence-band top is the perfect cell's highest level, moved by r²SCAN's step from its k-point to the true top, and the gap of 1.0 eV is HSE06's by our DFT code.", "As the Fermi level rises through the gap, the defect's charge goes from +2 to +1, then 0. (+2/+1) is shallow: no deeper state of its electron was found, and a hydrogen-like model with a calculated band mass of 0.44 free-electron masses binds it by roughly 0.071 eV. (+1/0) is shallow: no deeper state of its electron was found, and a hydrogen-like model with a calculated band mass of 0.44 free-electron masses binds it by roughly 0.018 eV. No negative state was found to be stable in the gap.", "Counting from the valence-band top, the study from r²SCAN's energies, in the same gap, has (+2/+1) shallow, about 0.071 eV from the conduction-band bottom by a hydrogen-like model; (+1/0) shallow, about 0.018 eV from the conduction-band bottom by a hydrogen-like model.", "At a charge of +2, its 3 nearest Sc (at first 2.46 to 2.53 Å away) move about 0.35 Å outwards.", "In HSE06 some of the charge is in a band at a charge of +1, so that state is left out.", "No run was made at a negative charge, since the search stops where PBEsol shows no level of the defect's own for more electrons, so such a state isn't ruled out.", "These further numbers aren't settled. A state at a charge of +1 isn't counted, since some of the charge is in a band. If it is counted, then by HSE06's own states, at +2 and +1, (+2/+1) lies 0.40 eV inside the conduction band. The energy of so spread an electron depends on the cell. At its one k-point, the perfect crystal's lowest empty level lies 0.70 eV above the conduction-band bottom, and the electron gains up to 0.12 eV by exchange with itself.", "The remaining notes are on the crystal's structure and ground state.", "In r²SCAN, a gap as narrow as this crystal's is often half the real one, or less."]}, "run_times": {"this_property": ["Our DFT code, r²SCAN single point (10 atoms, 36 k-points): 7 s on 4 vCPUs (AMD EPYC).", "Our DFT code, HSE06 single point with band energies (10 atoms, 80 k-points, bands at 2 k-points): 2.3 min on 16 vCPUs (AMD EPYC).", "Our DFT code, r²SCAN single point with band energies (10 atoms, 96 k-points, bands at 4 k-points): 12 s on 4 vCPUs (AMD EPYC).", "Our DFT code, r²SCAN DFPT permittivity and Born charges with their ground state (10 atoms, 36 k-points): 82 s on 16 vCPUs (AMD EPYC).", "Our DFT code, r²SCAN DFPT Γ-point phonons with their ground state (10 atoms, 36 k-points): 5.0 min on 16 vCPUs (AMD EPYC).", "pydefect, finite-size charge corrections, 9 runs: 2 to 3 s each on 4 vCPUs, summing to 20 s.", "Its runs, timed or not, include those on the perfect crystal, and the semilocal search for the defect's structures."]}}